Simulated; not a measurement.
{"material": "amorphous SiO₂/largely crystalline HfO₂ with an oxide layer of 75% Ta and 25% Be", "family": "dipole layers between amorphous silica and largely crystalline hafnia", "design": {"dopant": "Ta", "codopant": "Be", "share": 25}, "added_cations_1e14_per_cm2": {"Be": 1.81, "Ta": 5.44}, "method": "Learned potentials made this structure. NEP89 quenched the two films, and PET-MAD relaxed them, and then, with every mass set to 25 u, melted the middle of the stack at 5000 K, held it at 3200 K for 4.5 ps, cooled it to 1400 K in 9 ps and then to 100 K, and relaxed it. r²SCAN at 500 eV (PAW, Γ point, dipole correction) then relaxed it for up to 12 steps, towards 0.12 eV/Å. Atoms tagged 0 stayed where the potentials put them, and those tagged 2 moved as one body. The undoped stacks' and crystalline oxides' values were calculated beforehand in the DFT code, with the same PAW files. A threshold shift is the vacuum step of a blank, which is the same stack with a layer of HfO₂, less this stack's.", "check_against_measurements": "This method missed its check: for six elements, differences between mean shifts were 0.32 V off, where 0.25 was allowed and predicting no change gives 0.44. That supports a large change's direction, and not its size. The other quantities are unchecked. No measured shift was compared for Be.", "limits": "There is no silicon channel, gate metal or fixed charge, and the layer was put at the interface by hand. The potentials have no explicit long-range electrostatics. PET-MAD's energies favour large dipoles more than r²SCAN's do, so it probably exaggerates differences between layers. The slab's free faces can set its gap. The melt's height is fixed by an assumed volume for each oxide, which the added thickness mostly repeats.", "note": "This is one small glass. Its step scatters from glass to glass by 0.6 to 1.2 V, depending on the layer, so only the mean of many is a prediction. A state's shares are as the DFT code divides it among the atoms, and another division would give other shares.", "zero_of_the_shifts": "The blank only adds HfO₂ to HfO₂, which should shift nothing, yet its vacuum step lies 0.26 ± 0.05 V from that of the stack with no layer, for an unknown cause. So the zero of these shifts is unsure by about that much, and those from the blank were mostly more negative than the measured ones. This layer's mean shift is negative from the blank and positive from the stack with no layer, so the calculation doesn't show which way it moves a threshold.", "threshold_shift_of_all_cells_V": {"mean": -0.051, "standard_error": 0.069, "cells": 128, "mean_from_the_stack_with_no_layer": 0.214}, "r2SCAN": {"vacuum_step_hafnia_less_silica_eV": -0.788, "slab_gap_eV": 3.547, "highest_filled_state_shares": {"Si": 0.0, "O": 0.94, "Hf": 0.06, "Ta": 0.0, "Be": 0.0}, "lowest_empty_state_shares": {"Si": 0.0, "O": 0.42, "Hf": 0.52, "Ta": 0.06, "Be": 0.0}, "threshold_shift_V": -0.372, "largest_force_left_eV_per_angstrom": 0.93, "dopants": {"Be": {"effective_coordination_number": 3.37, "oxygen_bond_angstrom": 1.583, "share_of_its_oxygens_on_Si": 0.14, "share_of_its_oxygens_on_Hf": 0.71}, "Ta": {"effective_coordination_number": 5.44, "oxygen_bond_angstrom": 1.967, "share_of_its_oxygens_on_Si": 0.15, "share_of_its_oxygens_on_Hf": 0.7}}, "Si_O_Si_bridges": 41, "oxygens_on_one_Si": 14, "O_O_bonds": 0}, "structure_from_the_learned_potentials": {"cell_angstrom": [10.5, 10.5, 30.0], "elements": "Si Si O O Si O Si O Si Si O O O O O O Si O O Si O O Si O O O O O Si O O O O Si O O Si Si O O Si O Si Si O O Si Si O O O O O O Si O O O O O O O Si O O Si O Si Si O O Si O O O O O O Hf O Hf O O O Hf O O O O O O O Hf O O Hf O O O Hf O Hf Hf Hf Hf O Hf O Hf Hf O Hf O O O O O Hf O O Hf Hf O O Hf Hf O O O O O O O O O Hf Hf O O O Hf O Hf Hf O Ta Ta O O Ta O Ta O O Ta O O O O O O O Be Ta O O O O Be", "tags": "0101000011100001110111100100111111100110000111000101011000111001111011102221111221112111112212221111212212212112212121122121211112111222112111121111111111111111111111111", "positions_angstrom": [[4.026, 0.804, 6.408], [7.564, 2.65, 12.718], [7.85, 9.579, 5.561], [7.708, 6.612, 10.119], [6.425, 9.243, 6.319], [7.815, 1.216, 8.775], [9.622, 6.257, 6.237], [5.628, 2.714, 9.055], [5.281, 8.34, 12.356], [1.725, 3.259, 10.455], [0.873, 5.869, 12.13], [0.784, 2.546, 5.716], [5.471, 4.987, 5.768], [0.204, 5.222, 5.536], [9.85, 6.064, 7.855], [0.562, 8.303, 16.7], [7.169, 2.501, 9.582], [2.179, 10.002, 9.913], [6.724, 6.075, 7.829], [6.991, 5.445, 9.289], [0.457, 4.171, 9.963], [3.27, 3.892, 10.369], [1.511, 5.575, 13.588], [9.876, 7.841, 5.89], [8.093, 5.905, 5.727], [5.013, 6.796, 12.744], [2.8, 4.302, 5.656], [1.184, 4.244, 7.729], [8.096, 7.971, 10.909], [1.852, 3.358, 16.38], [0.941, 6.602, 9.622], [1.957, 1.979, 9.52], [3.609, 4.252, 18.065], [4.578, 3.969, 9.383], [5.557, 5.112, 10.014], [3.598, 0.368, 7.941], [8.024, 10.09, 8.685], [0.62, 7.111, 11.151], [6.906, 8.288, 11.99], [4.524, 2.376, 6.251], [1.084, 0.961, 6.02], [5.212, 10.276, 5.935], [9.383, 9.387, 6.131], [5.394, 8.995, 15.167], [7.263, 2.189, 11.171], [2.284, 0.067, 12.625], [1.238, 4.073, 6.117], [2.177, 0.593, 8.73], [4.113, 4.438, 7.908], [1.49, 6.92, 14.501], [6.049, 7.687, 5.92], [4.178, 8.982, 11.334], [2.629, 0.649, 5.539], [8.188, 9.365, 10.091], [3.081, 4.364, 16.536], [6.734, 9.429, 7.921], [9.28, 9.691, 7.736], [1.032, 0.646, 7.607], [7.813, 4.003, 9.26], [1.238, 2.89, 11.957], [9.599, 7.668, 11.425], [10.432, 10.447, 5.438], [4.257, 4.004, 6.351], [6.92, 8.436, 15.193], [3.023, 5.03, 13.463], [2.604, 9.506, 11.408], [5.283, 10.301, 16.126], [0.467, 5.274, 8.749], [0.101, 3.105, 13.122], [9.577, 9.501, 14.547], [1.657, 8.231, 11.631], [6.55, 6.152, 6.234], [5.568, 9.745, 23.75], [8.033, 8.326, 22.407], [3.018, 9.868, 23.863], [8.011, 9.786, 20.369], [0.684, 4.458, 18.808], [0.2, 0.765, 21.776], [5.609, 5.063, 19.642], [0.041, 9.896, 23.906], [9.869, 1.322, 23.553], [6.651, 3.782, 16.48], [0.295, 8.14, 21.838], [6.904, 6.751, 20.357], [9.636, 4.659, 23.42], [0.184, 1.678, 13.956], [7.164, 1.417, 16.418], [8.762, 4.705, 17.371], [7.748, 1.462, 13.811], [0.343, 4.758, 21.744], [3.129, 6.526, 23.791], [8.057, 4.474, 22.236], [3.748, 1.678, 19.455], [0.633, 2.985, 23.7], [8.502, 6.351, 23.881], [6.789, 9.93, 22.18], [6.431, 5.876, 14.858], [4.032, 6.429, 19.761], [6.055, 5.977, 17.83], [4.978, 5.057, 13.697], [5.597, 1.27, 21.944], [1.164, 9.729, 18.252], [4.272, 8.208, 23.301], [1.962, 2.981, 22.174], [5.259, 2.119, 15.858], [2.785, 8.235, 21.887], [1.674, 9.932, 22.257], [5.487, 5.065, 21.767], [4.324, 1.022, 23.554], [6.294, 0.005, 17.965], [9.318, 6.485, 20.201], [9.694, 8.001, 23.458], [0.442, 6.411, 23.762], [5.215, 8.611, 21.486], [2.863, 4.773, 21.946], [7.433, 1.386, 18.959], [5.85, 1.712, 24.562], [9.426, 4.393, 20.107], [4.707, 10.338, 19.358], [8.72, 2.931, 24.262], [6.998, 6.3, 22.364], [2.461, 4.839, 19.603], [8.108, 0.841, 22.832], [9.308, 2.706, 21.353], [4.392, 4.909, 23.455], [3.78, 8.474, 19.859], [2.314, 1.121, 18.16], [2.847, 8.468, 17.891], [2.115, 9.7, 20.11], [3.548, 2.986, 23.624], [6.522, 8.652, 18.567], [4.321, 4.0, 15.507], [10.135, 8.57, 19.226], [5.621, 6.738, 23.738], [2.802, 1.117, 22.032], [1.756, 6.436, 22.193], [0.713, 2.383, 17.692], [2.39, 9.42, 15.059], [6.08, 4.264, 24.242], [2.04, 2.832, 20.163], [9.033, 0.844, 15.276], [3.487, 1.509, 14.881], [9.142, 1.085, 20.224], [6.91, 2.779, 23.322], [4.941, 1.846, 17.735], [7.396, 5.716, 16.63], [7.908, 2.881, 17.668], [0.557, 4.333, 14.076], [7.402, 4.052, 19.385], [1.936, 0.608, 14.497], [6.25, 3.556, 13.174], [2.473, 7.723, 16.008], [8.404, 7.3, 17.587], [9.495, 2.758, 18.91], [9.279, 8.393, 16.011], [10.438, 0.66, 18.834], [4.352, 7.823, 15.617], [1.533, 6.633, 20.157], [9.456, 2.408, 16.514], [8.675, 6.736, 15.158], [8.553, 9.914, 16.88], [0.76, 0.629, 16.175], [0.142, 7.411, 20.175], [8.141, 7.986, 19.405], [9.054, 3.365, 12.657], [4.551, 3.399, 20.096], [5.12, 9.363, 13.619], [2.66, 5.914, 16.502], [7.297, 7.116, 14.527]]}, "structure_after_r2SCAN": {"cell_angstrom": [10.5, 10.5, 30.0], "elements": "Si Si O O Si O Si O Si Si O O O O O O Si O O Si O O Si O O O O O Si O O O O Si O O Si Si O O Si O Si Si O O Si Si O O O O O O Si O O O O O O O Si O O Si O Si Si O O Si O O O O O O Hf O Hf O O O Hf O O O O O O O Hf O O Hf O O O Hf O Hf Hf Hf Hf O Hf O Hf Hf O Hf O O O O O Hf O O Hf Hf O O Hf Hf O O O O O O O O O Hf Hf O O O Hf O Hf Hf O Ta Ta O O Ta O Ta O O Ta O O O O O O O Be Ta O O O O Be", "tags": "0101000011100001110111100100111111100110000111000101011000111001111011102221111221112111112212221111212212212112212121122121211112111222112111121111111111111111111111111", "positions_angstrom": [[4.026, 0.804, 6.408], [7.683, 2.436, 12.693], [7.85, 9.579, 5.561], [7.899, 6.522, 10.024], [6.425, 9.243, 6.319], [7.815, 1.216, 8.775], [9.622, 6.257, 6.237], [5.628, 2.714, 9.055], [5.389, 8.156, 12.201], [1.765, 3.27, 10.416], [1.156, 5.819, 12.079], [0.784, 2.546, 5.716], [5.471, 4.987, 5.768], [0.204, 5.222, 5.536], [9.85, 6.064, 7.855], [1.113, 8.106, 16.575], [7.171, 2.485, 9.567], [2.221, 9.98, 9.884], [6.724, 6.075, 7.829], [7.051, 5.412, 9.254], [0.464, 4.167, 9.962], [3.298, 3.919, 10.349], [1.684, 5.431, 13.563], [9.876, 7.841, 5.89], [8.093, 5.905, 5.727], [5.062, 6.619, 12.569], [2.8, 4.302, 5.656], [1.184, 4.244, 7.729], [8.244, 7.885, 10.827], [2.075, 3.101, 15.784], [1.025, 6.583, 9.584], [1.995, 1.996, 9.477], [3.556, 3.536, 17.688], [4.604, 3.986, 9.374], [5.623, 5.102, 10.006], [3.598, 0.368, 7.941], [8.024, 10.09, 8.685], [0.766, 7.056, 11.136], [7.009, 8.083, 11.858], [4.524, 2.376, 6.251], [1.084, 0.961, 6.02], [5.212, 10.276, 5.935], [9.383, 9.387, 6.131], [5.835, 8.792, 14.949], [7.311, 2.116, 11.138], [2.56, -0.007, 12.536], [1.238, 4.073, 6.117], [2.177, 0.593, 8.73], [4.113, 4.438, 7.908], [1.705, 6.749, 14.516], [6.049, 7.687, 5.92], [4.303, 8.842, 11.178], [2.629, 0.649, 5.539], [8.274, 9.315, 10.062], [3.351, 4.005, 16.142], [6.734, 9.429, 7.921], [9.28, 9.691, 7.736], [1.032, 0.646, 7.607], [7.842, 3.96, 9.22], [1.35, 2.839, 11.905], [9.727, 7.573, 11.402], [10.432, 10.447, 5.438], [4.257, 4.004, 6.351], [7.365, 8.29, 14.831], [3.192, 4.823, 13.567], [2.759, 9.43, 11.318], [5.822, 10.1, 15.902], [0.467, 5.274, 8.749], [0.253, 2.949, 13.103], [10.081, 9.301, 14.322], [1.769, 8.206, 11.596], [6.55, 6.152, 6.234], [6.172, 9.587, 23.502], [8.638, 8.168, 22.16], [3.623, 9.711, 23.616], [8.568, 9.632, 20.114], [1.196, 4.284, 18.591], [0.786, 0.575, 21.524], [6.276, 5.062, 19.396], [0.646, 9.738, 23.658], [10.474, 1.164, 23.306], [7.323, 3.55, 16.04], [0.882, 7.958, 21.583], [7.484, 6.656, 20.12], [10.241, 4.502, 23.173], [0.453, 1.51, 13.867], [7.747, 1.166, 16.293], [9.303, 4.515, 17.117], [7.766, 1.256, 13.818], [0.932, 4.619, 21.507], [3.734, 6.368, 23.543], [8.662, 4.316, 21.989], [4.318, 1.703, 18.912], [1.238, 2.827, 23.452], [9.107, 6.194, 23.633], [7.394, 9.772, 21.932], [6.869, 5.716, 14.513], [4.592, 6.299, 19.372], [6.604, 5.719, 17.478], [5.204, 4.931, 13.616], [6.202, 1.112, 21.697], [1.682, 9.603, 18.01], [4.877, 8.05, 23.054], [2.567, 2.823, 21.926], [5.952, 1.902, 15.352], [3.39, 8.077, 21.64], [2.279, 9.774, 22.009], [6.097, 4.896, 21.513], [4.929, 0.864, 23.306], [6.8, -0.139, 17.74], [9.874, 6.334, 19.953], [10.299, 7.843, 23.21], [1.047, 6.254, 23.514], [5.796, 8.479, 21.223], [3.468, 4.616, 21.699], [7.956, 1.237, 18.781], [6.455, 1.554, 24.314], [10.004, 4.242, 19.908], [5.187, 10.28, 19.045], [9.325, 2.774, 24.014], [7.603, 6.142, 22.116], [3.063, 4.708, 19.295], [8.713, 0.684, 22.585], [9.943, 2.543, 21.172], [4.997, 4.751, 23.208], [4.349, 8.378, 19.601], [2.836, 0.95, 17.846], [3.382, 8.304, 17.654], [2.658, 9.511, 19.858], [4.153, 2.828, 23.377], [7.059, 8.5, 18.321], [4.776, 3.745, 15.355], [10.672, 8.423, 19.007], [6.226, 6.58, 23.49], [3.407, 0.959, 21.785], [2.36, 6.278, 21.945], [1.279, 2.325, 17.533], [2.895, 9.2, 14.896], [6.685, 4.107, 23.994], [2.646, 2.703, 19.93], [9.479, 0.594, 15.159], [4.028, 1.264, 14.698], [9.705, 0.935, 20.021], [7.514, 2.621, 23.075], [5.598, 1.761, 17.324], [7.953, 5.462, 16.274], [8.432, 2.696, 17.472], [0.591, 4.277, 13.964], [7.966, 3.91, 19.155], [2.396, 0.426, 14.444], [6.349, 3.268, 13.239], [2.972, 7.484, 15.882], [8.945, 7.095, 17.303], [10.01, 2.604, 18.726], [9.886, 8.138, 15.751], [11.016, 0.55, 18.643], [4.844, 7.572, 15.448], [2.095, 6.465, 19.907], [9.984, 2.144, 16.391], [9.129, 6.545, 14.865], [9.156, 9.636, 16.676], [1.226, 0.348, 15.998], [0.704, 7.257, 19.963], [8.73, 7.846, 19.102], [9.173, 3.107, 12.667], [5.046, 3.526, 19.566], [5.328, 9.175, 13.46], [3.172, 5.618, 16.363], [7.747, 6.96, 14.243]]}, "run_times": ["melt and quench of 2 cells with the learned potential PET-MAD, 64 runs (169 atoms): 2,091 to 5,476 s each on 4 vCPUs (AMD EPYC, Intel Xeon).", "r²SCAN relaxation, 128 runs (169 atoms): 141 to 1,250 s each on 16 vCPUs (AMD EPYC, Intel Xeon).", "HSE06 single point, 4 runs (169 atoms): 439 to 1,078 s each on 16 vCPUs (AMD EPYC, Intel Xeon)."]}